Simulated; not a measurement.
{"formula": "In2AlF9", "space_group": "P321", "property": "Seebeck coefficient against doping and temperature", "of": {"carriers": "electrons"}, "method": {"name": "Boltzmann equation at a constant relaxation time, on r²SCAN's bands with spin–orbit coupling", "program": "The DFT code and BoltzTraP2 26.3.1", "known_error": "In our only tests with gaps over 1 eV in r²SCAN, on three oxides and TiCoSb, whose gaps reach 2.2 eV, it fell short of all 14 measured coefficients, typically by a third."}, "notes": ["BoltzTraP2 interpolated the bands from 122 k-points that symmetry leaves distinct, and misses further points near the edges by about 1 meV.", "Each mass is that of one parabolic band with as many electrons and the same conductivity or Seebeck coefficient.", "The values without an axis are for grains of all orientations side by side.", "While one sign of carrier conducts, the coefficient depends on how the relaxation time changes with energy, and not on its length. The second set of values has scattering in proportion to the density of states, which in doped crystals missed measurements by more, nearly always falling short, and sometimes had the wrong sign.", "The highest power factor is sought among the dopings of 10¹⁷ to 10²¹ per cm³ that give the coefficient the carriers' own sign, and leave the Fermi level within 0.5 eV of the gap.", "Doping only moves the Fermi level in the static crystal's bands, which is crude at 10²¹ per cm³. Phonon drag and polarons are left out, and whether the crystal can be so doped or so heated isn't calculated.", "The remaining notes are on the crystal's structure and ground state.", "The gap of a halide in r²SCAN is typically 25 to 35% too narrow, by our tests."], "caution": "Some of these results are doubtful; see the notes after them.", "structure": {"cell": {"a": 5.542, "c": 6.933}, "sites": [["In", "2d", "1/3", "2/3", 0.3164], ["Al", "1a", 0, 0, 0], ["F", "3f", 0.5434, 0, 0.5], ["F", "6g", 0.1501, 0.3089, 0.1491]], "relaxed_in": "r²SCAN", "starting_structure": "a calculated one, made by putting other elements into a structure from the Materials Project or the Crystallography Open Database and relaxing it with the learned potential PET-OMat"}, "values": {"net_doping_per_cm3": [1e+18, 1e+19, 1e+20, 1e+21], "seebeck_coefficient_microvolt_per_K": {"300 K": [-411, -219, -72, null], "600 K": [-501, -305, -129, null], "900 K": [-554, -357, -172, null]}, "seebeck_coefficient_with_scattering_by_density_of_states_microvolt_per_K": {"300 K": [-362, -176, -47, null], "600 K": [-452, -258, -92, null], "900 K": [-504, -308, -129, null]}, "seebeck_coefficient_by_axis_microvolt_per_K": {"a": {"300 K": [-411, -220, -72, null], "600 K": [-501, -306, -130, null], "900 K": [-555, -358, -173, null]}, "c": {"300 K": [-410, -219, -71, null], "600 K": [-500, -304, -128, null], "900 K": [-552, -355, -169, null]}}, "conductivity_over_relaxation_time_1e18_per_ohm_m_s": {"300 K": [0.053, 0.53, 5.1, null], "600 K": [0.052, 0.51, 5.0, null], "900 K": [0.05, 0.5, 4.9, null]}, "conductivity_over_relaxation_time_by_axis_1e18_per_ohm_m_s": {"a": {"300 K": [0.054, 0.54, 5.2, null], "600 K": [0.053, 0.53, 5.1, null], "900 K": [0.052, 0.51, 5.0, null]}, "c": {"300 K": [0.051, 0.51, 4.9, null], "600 K": [0.049, 0.49, 4.8, null], "900 K": [0.048, 0.48, 4.6, null]}}, "fermi_level_above_the_conduction_band_bottom_eV": {"300 K": [-0.06, 0.01, 0.14, null], "600 K": [-0.17, -0.05, 0.13, null], "900 K": [-0.31, -0.12, 0.1, null]}, "conductivity_mass_in_electron_masses": {"300 K": [0.53, 0.54, 0.55, null], "600 K": [0.55, 0.55, 0.56, null], "900 K": [0.56, 0.56, 0.57, null]}, "seebeck_mass_in_electron_masses": {"300 K": [0.53, 0.53, 0.53, null], "600 K": [0.53, 0.53, 0.54, null], "900 K": [0.53, 0.53, 0.54, null]}, "highest_power_factor_over_relaxation_time_1e10_W_per_m_K2_s": {"300 K": 3.0, "600 K": 8.4, "900 K": 15}, "doping_at_that_power_factor_per_cm3": {"300 K": 3e+19, "600 K": 1e+20, "900 K": 2e+20}, "seebeck_coefficient_at_that_power_factor_microvolt_per_K": {"300 K": -130, "600 K": -132, "900 K": -135}, "gap_of_these_bands_eV": 5.53}, "ground_state": {"method": "r²SCAN", "program": "dft", "energy_above_hull_meV_per_atom": 27, "magnetic_order": "none"}, "notes_on_the_results": {"notes": ["The bands have a gap of 5.53 eV, against a gap of 5.54 eV without spin–orbit coupling.", "Within 0.3 eV of their bottom, the conduction bands have minima at Γ (one valley).", "A null Seebeck coefficient at one doping is where the Fermi level would lie over 0.5 eV beyond the gap, which wasn't calculated."]}, "run_times": {"this_property": ["r²SCAN+SOC single point with band energies, 3 runs (12 atoms, 4×4×4 k-mesh): from 13 s (bands at 18 k-points) to 30 s (bands at 106 k-points) on 16 vCPUs (Intel Xeon), summing to 63 s.", "BoltzTraP2, band interpolation and Boltzmann transport (12 atoms, 34 bands, 122 irreducible k-points): 9 s on 4 vCPUs (AMD EPYC).", "BoltzTraP2, band interpolation and search for valleys (12 atoms, 34 bands, 122 irreducible k-points): 3 s on 4 vCPUs (AMD EPYC).", "Together these used 18 vCPU-minutes."]}}